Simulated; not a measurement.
{"formula": "KIn(TeO3)2", "space_group": "Pnma", "property": "relaxed structure and ground state", "method": {"name": "r²SCAN+D3", "program": "dft", "in_general": "The crystal is relaxed with density functional theory in a plane-wave PAW code, using r²SCAN+D3, with spin. That is r²SCAN, a meta-GGA functional, with the D3(BJ) correction for dispersion forces. DFT starts from a learned potential's guess (PET-MAD or PET-OMat) where that lies near the starting structure, and from the starting structure too where the guess goes far. A few collinear magnetic orders are tried wherever a moment survives, and the relaxation keeps the starting symmetry unless such an order lowers it. All this is at 0 K, for perfectly ordered crystals, without zero-point energy, spin–orbit coupling or a Hubbard U. D3 adds an attraction between pairs of atoms, whose strength goes by their elements and their numbers of neighbours. It is used with Becke–Johnson damping and without its three-body term. D4 has one, but its pair terms differ too, since they depend on charges and have other fitted numbers. In the binding between layers, chains or molecules, that difference outweighed the triples in about half of 38 crystals that we compared. For some elements the pairs' strength can change abruptly with the number of neighbours, which put steps of up to 75 meV per atom in the energies of their measured crystals as we scaled the cells. Such steps turned up with Cr, Mn, Fe, Co, Ni, Ge, Mo, Tc, Ru, Pd, In, Sn, W, Re, Tl and Pb, though seldom with some of them."}, "notes": ["The dispersion term of r²SCAN+D3 can change abruptly with an atom's number of neighbours. As we scaled measured crystals' cells, this put steps of up to 5 meV per atom in the energies of some with In. We didn't check this crystal or its elements' references for such a step. One could make its cell and energy wrong."], "structure": {"cell": {"a": 13.237, "b": 5.849, "c": 8.146}, "sites": [["K", "4c", 0.1334, 0.25, 0.0087], ["In", "4c", 0.41, 0.25, 0.7851], ["Te", "4c", 0.1959, 0.25, 0.5115], ["Te", "4c", 0.4221, 0.25, 0.2162], ["O", "4c", 0.3369, 0.25, 0.5463], ["O", "4c", 0.4904, 0.25, 0.0139], ["O", "8d", 0.0091, 0.5071, 0.8118], ["O", "8d", 0.1998, 0.0057, 0.3632]], "relaxed_in": "r²SCAN+D3", "starting_structure": "a measured one from the Crystallography Open Database", "before_relaxation": {"space_group": "Pnma", "cell": {"a": 13.304, "b": 5.834, "c": 8.251}, "sites": [["K", "4c", 0.1306, 0.25, 0.005], ["In", "4c", 0.4074, 0.25, 0.7878], ["Te", "4c", 0.1974, 0.25, 0.5109], ["Te", "4c", 0.4248, 0.25, 0.214], ["O", "4c", 0.3361, 0.25, 0.5518], ["O", "4c", 0.4877, 0.25, 0.0118], ["O", "8d", 0.006, 0.5072, 0.8063], ["O", "8d", 0.2014, 0.0056, 0.3662]]}}, "values": {"volume_Å3_per_atom": 15.77, "density_g_per_cm3": 5.32, "formation_energy_eV_per_atom": -1.53, "band_gap_eV": 3.23, "least_direct_gap_eV": 3.23, "magnetic_order": "none"}, "measured": ["Measured at 298 K: a = 13.304 Å, b = 5.834 Å and c = 8.251 Å (Bae et al., Inorganic Chemistry, 2014; COD 4341255). The relaxed volume is 1.5% smaller. In the measured cell, the relaxed fractional coordinates put every atom within 0.07 Å of its measured place."], "notes_on_the_results": {"notes": ["Relaxed KIn(TeO₃)₂: space group Pnma, 40 atoms in the primitive cell, 15.77 Å³ per atom, 5.32 g/cm³", "Neighbours: K has 10 O (8 at 2.75 to 2.97 and 2 at 3.34 Å) [1 more O at 3.95 Å]. In has 6 O (3 at 2.15, 1 at 2.17 and 2 at 2.18 Å) [InO₆ octahedron, angles 87 to 94°]. Te1 and Te2 have 3 O at 1.86 to 1.89 Å [TeO₃ trigonal pyramid]. O1 and O3 have 1 Te at 1.86 to 1.89 Å, 1 In at 2.15 to 2.17 Å (Te–O–In 125 to 133°) and 2 K at 2.75 to 2.97 Å. O2 has 1 Te at 1.88 Å and 1 In at 2.15 Å (Te–O–In 122°). O4 has 1 Te at 1.87 Å, 1 In at 2.18 Å (Te–O–In 134°) and 2 K at 2.92 and 3.34 Å. The shortest K–Te distance is 3.58 Å and K–In 3.74 Å.", "Formation energy: −1.530 eV per atom, from bcc K (space group Im-3m), fcc In (space group Fm-3m, not its usual form), trigonal Te (space group P3_121) and O₂ molecules.", "Magnetism: no moments survive from a start with parallel spins.", "Band gap (r²SCAN+D3): 3.23 eV, direct, at Γ."]}, "run_times": {"this_calculation": ["The learned potential PET-MAD, first guess at the structure, which DFT may not use (40 atoms): 16 s on 4 vCPUs (AMD EPYC).", "r²SCAN+D3 single point, 2 runs (40 atoms): 15 s (60 k-points) and 17 s (18 k-points, spin-polarised) on 16 vCPUs.", "r²SCAN+D3 relaxation (40 atoms, 18 k-points, 8 steps): 22 s on 16 vCPUs (Intel Xeon).", "r²SCAN+D3 single point with band energies (40 atoms, 16 k-points, bands at 42 k-points): 19 s on 16 vCPUs (AMD EPYC).", "r²SCAN+D3 single point with band energies (40 atoms, 16 k-points, bands at 4 k-points): 20 s on 4 vCPUs (AMD EPYC).", "s-dftd3, D3 dispersion energies at several volumes (40 atoms): 1 s on 4 vCPUs (AMD EPYC).", "Together these used 22 vCPU-minutes."]}}